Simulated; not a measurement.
{"formula": "CsPb(CO3)F", "space_group": "P-6m2", "property": "piezoelectric response", "method": {"name": "r²SCAN, from the Berry phases and stresses of strained cells, the Born charges and the vibrations at Γ, at 0 K", "program": "dft", "known_error": "In our tests of r²SCAN on three crystals like wurtzite, d₃₃ was 2 to 20% from the measured one, and a soft crystal's coefficients, or those whose electrons' and atoms' parts largely cancel, can be much further off."}, "notes": ["The values leave out spin–orbit coupling.", "The remaining notes are on the crystal's structure and ground state.", "The gap in r²SCAN is typically 20 to 30% too narrow, by our tests.", "With spin–orbit coupling a gap in r²SCAN is usually too narrow, so it needn't be nearer the real one than the gap without."], "values": {"largest_longitudinal_e_C_per_m2": null, "largest_longitudinal_d_pC_per_N": null, "largest_shear_d_pC_per_N": null, "size_of_hydrostatic_d_pC_per_N": null, "largest_longitudinal_g_mV_m_per_N": null, "largest_thickness_coupling_k2_percent": null, "largest_shear_thickness_coupling_k2_percent": null, "largest_clamped_film_e31f_C_per_m2": null, "largest_harvesting_figure_GPa": null, "e_C_per_m2": null, "d_pC_per_N": null}, "structure": {"cell": {"a": 5.414, "c": 4.985}, "sites": [["Cs", "1a", 0, 0, 0], ["Pb", "1d", "1/3", "2/3", 0.5], ["C", "1f", "2/3", "1/3", 0.5], ["O", "3k", 0.8041, 0.1959, 0.5], ["F", "1c", "1/3", "2/3", 0]], "relaxed_in": "r²SCAN", "starting_structure": "a measured one from the Crystallography Open Database"}, "ground_state": {"method": "r²SCAN", "program": "dft", "energy_above_hull_meV_per_atom": 0, "magnetic_order": "none"}, "notes_on_the_results": {"notes": ["No reliable coefficients were found. A vibration at Γ is imaginary, at 98i cm⁻¹, so in r²SCAN the crystal would distort, unless zero-point motion or heat holds it. The response to a strain is given only at a minimum. That vibration's kinetic energy is 92% F. Moving the atoms along the vibration at 98i cm⁻¹ would lower the space group to P3m1."]}, "run_times": {"this_property": ["r²SCAN DFPT Γ-point phonons, permittivity and Born charges with their ground state (7 atoms, 5×5×5 k-mesh, further k-points of its own for the field's response): 50 s on 4 vCPUs (AMD EPYC)."]}}